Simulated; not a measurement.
{"material": "amorphous Sm₀.₆Ta₀.₄O₁.₉ on InP", "family": "amorphous insulators on silicon, germanium and other cubic channels", "design": {"channel": "InP", "host": "Sm", "guest": "Ta", "share": 0.4, "nitrogen": 0}, "what": "one periodic stack of amorphous Sm₀.₆Ta₀.₄O₁.₉ and InP(001), with two interfaces", "formula": "In48Sm28Ta18O99P40", "method": "A stack is periodic, with two abrupt interfaces on InP(001), and has no native oxide, interlayer, hydrogen or fixed charge. Both of the channel's faces end in In. The insulator has just enough extra anions to take the electrons of the faces' cut bonds. The insulator was melted and quenched between the faces by the learned potential PET-MAD, with every mass set to 25 u, under restraints that keep the channel whole, its back bonds free of anions, the anions apart and the film unpolarised. Then r²SCAN relaxed it for up to about eight steps at one k-point, with the channel's inner planes held, and lined up the two sides by the potentials at their atoms. The insulator's edges are medians over 6 cells of the glass alone, which PET-MAD quenched and r²SCAN relaxed. They are from PBE0 with 1/ε∞ of exact exchange, in one snapshot of PET-MAD's zero-point and 300 K vibrations. The channel's edges are HSE06's at r²SCAN's lattice, with the valence edge raised as spin–orbit coupling raises r²SCAN's. The code is our DFT code, but for the channel's lattice and spin–orbit shift and the glass's ε∞, which are VASP's.", "check_against_measurements": {"summary": "This method failed its check, against internal photoemission from one group on 12 channels and photoemission from seven groups on silicon. Between channels, a change in the insulator's conduction edge over the channel's valence edge was 0.68 eV off (root mean square), where 0.5 was allowed and predicting no change gives 0.70. A change of insulator was 0.69 eV off for electrons, against 0.64, and 0.87 for holes, against 0.92. Without silica, both were about twice as far off as predicting no change. Against internal photoemission, the conduction edges of insulators other than silica lay 0.5 eV too low on silicon, on average, and 0.5 eV too high on germanium. Barriers for holes were 0.7 eV too high on average, and Al₂O₃'s and HfO₂'s on silicon 0.9 to 2.3 eV too high. Nine of the alloy channels weren't compared, SiGe among them. The channel's gap, which the barrier for electrons subtracts, is unchecked, as are the density, the permittivity and the bonds.", "properties": {}}, "known_limit": "Where our DFT code holds a lanthanide's 4f shell in the core, it uses pslibrary's PAW files with an added f projector. That projector was set by agreement with VASP, so a repeat in VASP isn't wholly independent.", "caveats": ["The potential feels no long-range field, and it sets where the ions near the interface end up, and so the interface's dipole. Melting eight pairs again in r²SCAN moved their mean barriers by up to 0.7 eV, and the standard errors leave that out.", "A stack has a gap if r²SCAN gives it over 0.3 eV at its one k-point. The others are averaged in, and the mean is unsound if they are the majority.", "The learned potential treated Sm as Y. DFT has Sm with its 4f shell in the core, so the edges leave out any 4f levels.", "By our own rule, a cell is partly crystallised if its cations' strongest Bragg peak is over half a perfect crystal's. Glassy ones have 0.15 to 0.4 of it, and some lie between.", "The hybrid's gaps of these glasses can miss those of real films by about 2 eV either way. Silica's is 9.9 eV against a measured 8.9 (Afanas'ev and Stesmans, 2000)."], "this_stack": {"electron_barrier_ev": 2.11, "hole_barrier_ev": 2.388, "r2scan_gap_at_one_k_point_ev": 1.847}, "mean_of_all_stacks": {"electron_barrier_ev": 2.298, "hole_barrier_ev": 2.203, "percent_with_a_gap": 100.0}, "partly_crystallised": false, "strongest_bragg_peak_of_the_cations": 0.24, "mean_atom_of_the_channel_faces": {"bonds_to_insulator_anions": 2.5, "bonds_to_insulator_cations": 0.062, "bonds_along_the_face": 0.0, "share_with_under_four_bonds": 0.0}, "largest_force_left_ev_angstrom": 0.283, "quench_ps": 13.8, "structure_from_learned_potential": {"lattice_angstrom": [[11.81, 0.0, 0.0], [0.0, 11.81, 0.0], [0.0, 0.0, 32.396]], "sites_fractional": [["In", 0.9631, 0.976, 0.4509], ["In", 0.2428, 0.2667, 0.4636], ["In", 0.0041, 0.5086, 0.4735], ["In", 0.2499, 0.7266, 0.4475], ["In", 0.4087, 0.9768, 0.4631], ["In", 0.7662, 0.2758, 0.451], ["In", 0.5046, 0.5044, 0.4715], ["In", 0.7372, 0.7441, 0.4491], ["P", 0.1104, 0.3788, 0.416], ["P", 0.3598, 0.1337, 0.4144], ["P", 0.1164, 0.8664, 0.4113], ["P", 0.3896, 0.6065, 0.4087], ["P", 0.6169, 0.3832, 0.4136], ["P", 0.8694, 0.1252, 0.4064], ["P", 0.6084, 0.8885, 0.4149], ["P", 0.8799, 0.6171, 0.4143], ["In", 0.003, 0.2518, 0.3651], ["In", 0.2439, 0.9988, 0.3658], ["In", 0.9938, 0.7426, 0.3644], ["In", 0.2464, 0.4925, 0.3671], ["In", 0.4997, 0.2501, 0.3667], ["In", 0.7403, 0.9938, 0.3646], ["In", 0.5002, 0.7502, 0.3661], ["In", 0.7494, 0.5001, 0.366], ["P", 0.125, 0.125, 0.319], ["P", 0.375, 0.375, 0.319], ["P", 0.125, 0.625, 0.319], ["P", 0.375, 0.875, 0.319], ["P", 0.625, 0.125, 0.319], ["P", 0.875, 0.375, 0.319], ["P", 0.625, 0.625, 0.319], ["P", 0.875, 0.875, 0.319], ["In", 0.0, 0.0, 0.2734], ["In", 0.25, 0.25, 0.2734], ["In", 0.0, 0.5, 0.2734], ["In", 0.25, 0.75, 0.2734], ["In", 0.5, 0.0, 0.2734], ["In", 0.75, 0.25, 0.2734], ["In", 0.5, 0.5, 0.2734], ["In", 0.75, 0.75, 0.2734], ["P", 0.125, 0.375, 0.2278], ["P", 0.375, 0.125, 0.2278], ["P", 0.125, 0.875, 0.2278], ["P", 0.375, 0.625, 0.2278], ["P", 0.625, 0.375, 0.2278], ["P", 0.875, 0.125, 0.2278], ["P", 0.625, 0.875, 0.2278], ["P", 0.875, 0.625, 0.2278], ["In", 0.0, 0.25, 0.1823], ["In", 0.25, 0.0, 0.1823], ["In", 0.0, 0.75, 0.1823], ["In", 0.25, 0.5, 0.1823], ["In", 0.5, 0.25, 0.1823], ["In", 0.75, 0.0, 0.1823], ["In", 0.5, 0.75, 0.1823], ["In", 0.75, 0.5, 0.1823], ["P", 0.125, 0.125, 0.1367], ["P", 0.375, 0.375, 0.1367], ["P", 0.125, 0.625, 0.1367], ["P", 0.375, 0.875, 0.1367], ["P", 0.625, 0.125, 0.1367], ["P", 0.875, 0.375, 0.1367], ["P", 0.625, 0.625, 0.1367], ["P", 0.875, 0.875, 0.1367], ["In", 0.001, 0.9988, 0.0904], ["In", 0.2515, 0.25, 0.092], ["In", 0.0012, 0.4972, 0.0888], ["In", 0.2559, 0.7454, 0.0894], ["In", 0.4978, 0.0049, 0.0916], ["In", 0.7485, 0.2504, 0.0885], ["In", 0.4944, 0.5066, 0.0892], ["In", 0.7589, 0.7421, 0.0907], ["P", 0.1356, 0.3755, 0.0449], ["P", 0.3739, 0.1293, 0.0444], ["P", 0.1253, 0.8671, 0.0447], ["P", 0.3857, 0.6368, 0.038], ["P", 0.6099, 0.376, 0.042], ["P", 0.8836, 0.1282, 0.0436], ["P", 0.6341, 0.8799, 0.0518], ["P", 0.877, 0.6187, 0.0387], ["In", 0.0374, 0.2283, 0.9972], ["In", 0.2598, 0.9867, 0.0013], ["In", 0.0118, 0.7456, 0.9932], ["In", 0.2463, 0.5117, 0.9961], ["In", 0.4558, 0.2846, 0.9957], ["In", 0.7616, 0.9866, 0.0011], ["In", 0.5287, 0.7741, 0.9952], ["In", 0.7227, 0.5089, 0.9957], ["O", 0.993, 0.2526, 0.6581], ["Sm", 0.5107, 0.3651, 0.5761], ["Ta", 0.8292, 0.9234, 0.8354], ["Ta", 0.1531, 0.0266, 0.5314], ["O", 0.6906, 0.1224, 0.9608], ["O", 0.2077, 0.5106, 0.6964], ["O", 0.1087, 0.0392, 0.8167], ["Sm", 0.4537, 0.8173, 0.6611], ["Sm", 0.0098, 0.9951, 0.9334], ["O", 0.9046, 0.9967, 0.8766], ["O", 0.7806, 0.3647, 0.6962], ["O", 0.7135, 0.0152, 0.8134], ["O", 0.7484, 0.7166, 0.5746], ["O", 0.9962, 0.5004, 0.6489], ["Sm", 0.8061, 0.302, 0.8258], ["Ta", 0.2636, 0.0349, 0.6935], ["Sm", 0.0664, 0.1824, 0.765], ["O", 0.5965, 0.8213, 0.7782], ["O", 0.0765, 0.7865, 0.8552], ["Sm", 0.543, 0.1277, 0.6726], ["O", 0.2498, 0.5831, 0.7868], ["O", 0.2314, 0.9801, 0.4866], ["Ta", 0.0445, 0.1007, 0.6433], ["O", 0.8176, 0.9473, 0.5621], ["O", 0.386, 0.124, 0.7025], ["O", 0.4559, 0.6701, 0.8243], ["O", 0.0111, 0.0677, 0.5039], ["O", 0.8869, 0.8878, 0.9685], ["Ta", 0.8355, 0.4801, 0.7348], ["Sm", 0.3024, 0.1071, 0.805], ["O", 0.078, 0.5324, 0.8861], ["Ta", 0.7714, 0.0362, 0.6099], ["O", 0.3851, 0.8087, 0.4764], ["Sm", 0.8107, 0.1575, 0.7196], ["O", 0.7131, 0.2096, 0.879], ["Ta", 0.1023, 0.3886, 0.6832], ["Sm", 0.5705, 0.1308, 0.8427], ["O", 0.8868, 0.2092, 0.7781], ["O", 0.2851, 0.8946, 0.8186], ["O", 0.3447, 0.3956, 0.9629], ["O", 0.4275, 0.6896, 0.7179], ["O", 0.0783, 0.7375, 0.6802], ["O", 0.5543, 0.9422, 0.7039], ["O", 0.6853, 0.5526, 0.727], ["Sm", 0.4937, 0.7544, 0.5249], ["O", 0.1777, 0.2917, 0.7191], ["O", 0.1592, 0.29, 0.8961], ["Sm", 0.77, 0.7672, 0.93], ["O", 0.8662, 0.3836, 0.4891], ["O", 0.898, 0.3927, 0.572], ["O", 0.3093, 0.8832, 0.699], ["Ta", 0.7798, 0.2299, 0.9318], ["O", 0.2942, 0.7112, 0.6447], ["Sm", 0.2784, 0.3904, 0.7669], ["O", 0.6473, 0.8869, 0.9571], ["Sm", 0.3408, 0.3031, 0.9002], ["O", 0.1332, 0.0894, 0.9721], ["O", 0.6886, 0.9027, 0.633], ["Ta", 0.9478, 0.6508, 0.6653], ["O", 0.7302, 0.148, 0.6545], ["O", 0.2943, 0.0312, 0.5672], ["Sm", 0.2415, 0.7055, 0.7194], ["O", 0.0736, 0.1298, 0.5853], ["O", 0.4746, 0.4541, 0.7621], ["O", 0.3242, 0.4024, 0.5668], ["Sm", 0.5454, 0.6369, 0.761], ["O", 0.0915, 0.8866, 0.5563], ["O", 0.4906, 0.02, 0.7919], ["O", 0.2049, 0.5958, 0.5737], ["O", 0.5895, 0.6862, 0.6479], ["O", 0.3498, 0.4459, 0.8522], ["O", 0.9148, 0.6188, 0.7222], ["Ta", 0.1243, 0.8822, 0.8114], ["O", 0.4618, 0.8491, 0.5827], ["O", 0.9216, 0.1664, 0.9445], ["O", 0.9424, 0.6888, 0.9264], ["O", 0.854, 0.7901, 0.6692], ["O", 0.597, 0.4282, 0.5203], ["O", 0.3995, 0.5981, 0.5203], ["Sm", 0.2981, 0.5263, 0.6294], ["O", 0.3371, 0.4092, 0.4828], ["O", 0.4039, 0.9083, 0.9738], ["O", 0.1933, 0.2647, 0.8015], ["O", 0.2049, 0.1474, 0.6511], ["Sm", 0.8269, 0.3189, 0.6285], ["O", 0.9366, 0.8896, 0.7935], ["O", 0.1967, 0.1957, 0.5212], ["O", 0.4669, 0.4711, 0.6292], ["Ta", 0.0974, 0.6951, 0.9083], ["O", 0.7778, 0.9709, 0.7334], ["O", 0.1445, 0.6292, 0.9628], ["O", 0.1719, 0.3793, 0.6277], ["Sm", 0.5219, 0.0204, 0.9414], ["O", 0.5119, 0.9766, 0.5167], ["Sm", 0.9166, 0.7918, 0.5463], ["Sm", 0.1504, 0.8025, 0.6184], ["Sm", 0.7041, 0.0064, 0.5144], ["Sm", 0.0314, 0.5204, 0.5786], ["O", 0.9917, 0.7007, 0.605], ["Sm", 0.2509, 0.2324, 0.5886], ["Ta", 0.0403, 0.3871, 0.9051], ["O", 0.4023, 0.2444, 0.7684], ["O", 0.2006, 0.0584, 0.7446], ["Ta", 0.26, 0.5078, 0.5245], ["O", 0.4413, 0.1919, 0.5894], ["O", 0.631, 0.2858, 0.8013], ["O", 0.623, 0.0572, 0.5784], ["O", 0.624, 0.1419, 0.7373], ["O", 0.8347, 0.1734, 0.5849], ["O", 0.1256, 0.9575, 0.6574], ["O", 0.7536, 0.3712, 0.9538], ["Sm", 0.9334, 0.2335, 0.5327], ["O", 0.1204, 0.8216, 0.7575], ["O", 0.9859, 0.4057, 0.7256], ["Ta", 0.7275, 0.7452, 0.631], ["O", 0.6334, 0.6573, 0.4921], ["O", 0.9849, 0.0763, 0.7094], ["O", 0.5283, 0.9737, 0.8777], ["O", 0.3979, 0.1797, 0.8548], ["O", 0.1117, 0.839, 0.9359], ["O", 0.925, 0.6055, 0.526], ["O", 0.2565, 0.6725, 0.8819], ["O", 0.7728, 0.1653, 0.501], ["Ta", 0.4567, 0.0148, 0.5787], ["Sm", 0.4705, 0.8639, 0.8299], ["O", 0.4387, 0.0012, 0.6363], ["O", 0.7617, 0.8032, 0.8627], ["Ta", 0.5373, 0.3074, 0.7538], ["O", 0.55, 0.3195, 0.6948], ["O", 0.8402, 0.8697, 0.4839], ["O", 0.4584, 0.1975, 0.94], ["O", 0.9047, 0.3317, 0.882], ["O", 0.8201, 0.4561, 0.7899], ["Ta", 0.3215, 0.5937, 0.8385], ["Sm", 0.954, 0.8937, 0.7208], ["Ta", 0.6225, 0.9696, 0.754], ["O", 0.7938, 0.5939, 0.6458], ["Sm", 0.7606, 0.4997, 0.54], ["O", 0.6798, 0.411, 0.6037], ["O", 0.1703, 0.6056, 0.4842], ["O", 0.0207, 0.382, 0.9609], ["Sm", 0.6204, 0.4887, 0.6644], ["O", 0.9146, 0.0022, 0.6357], ["O", 0.6555, 0.6512, 0.9656], ["O", 0.1099, 0.4275, 0.5244]]}, "structure_after_r2scan": {"lattice_angstrom": [[11.81, 0.0, 0.0], [0.0, 11.81, 0.0], [0.0, 0.0, 32.396]], "sites_fractional": [["In", 0.9679, 0.9726, 0.4465], ["In", 0.233, 0.2667, 0.4608], ["In", 0.0027, 0.5132, 0.472], ["In", 0.2536, 0.7319, 0.448], ["In", 0.3968, 0.9843, 0.4675], ["In", 0.7655, 0.2844, 0.4482], ["In", 0.4894, 0.4893, 0.4664], ["In", 0.7409, 0.7433, 0.4467], ["P", 0.1071, 0.3833, 0.4139], ["P", 0.3594, 0.1342, 0.4148], ["P", 0.1201, 0.8643, 0.4089], ["P", 0.388, 0.6101, 0.4079], ["P", 0.6141, 0.3839, 0.4104], ["P", 0.8689, 0.127, 0.406], ["P", 0.609, 0.8898, 0.4149], ["P", 0.8805, 0.6163, 0.4123], ["In", 0.0029, 0.2521, 0.3642], ["In", 0.2462, 0.9999, 0.3654], ["In", 0.994, 0.7423, 0.3633], ["In", 0.246, 0.4937, 0.3663], ["In", 0.4986, 0.2477, 0.3655], ["In", 0.7409, 0.9939, 0.3642], ["In", 0.5016, 0.7521, 0.3658], ["In", 0.7498, 0.5007, 0.3645], ["P", 0.125, 0.125, 0.319], ["P", 0.375, 0.375, 0.319], ["P", 0.125, 0.625, 0.319], ["P", 0.375, 0.875, 0.319], ["P", 0.625, 0.125, 0.319], ["P", 0.875, 0.375, 0.319], ["P", 0.625, 0.625, 0.319], ["P", 0.875, 0.875, 0.319], ["In", 0.0, 0.0, 0.2734], ["In", 0.25, 0.25, 0.2734], ["In", 0.0, 0.5, 0.2734], ["In", 0.25, 0.75, 0.2734], ["In", 0.5, 0.0, 0.2734], ["In", 0.75, 0.25, 0.2734], ["In", 0.5, 0.5, 0.2734], ["In", 0.75, 0.75, 0.2734], ["P", 0.125, 0.375, 0.2278], ["P", 0.375, 0.125, 0.2278], ["P", 0.125, 0.875, 0.2278], ["P", 0.375, 0.625, 0.2278], ["P", 0.625, 0.375, 0.2278], ["P", 0.875, 0.125, 0.2278], ["P", 0.625, 0.875, 0.2278], ["P", 0.875, 0.625, 0.2278], ["In", 0.0, 0.25, 0.1823], ["In", 0.25, 0.0, 0.1823], ["In", 0.0, 0.75, 0.1823], ["In", 0.25, 0.5, 0.1823], ["In", 0.5, 0.25, 0.1823], ["In", 0.75, 0.0, 0.1823], ["In", 0.5, 0.75, 0.1823], ["In", 0.75, 0.5, 0.1823], ["P", 0.125, 0.125, 0.1367], ["P", 0.375, 0.375, 0.1367], ["P", 0.125, 0.625, 0.1367], ["P", 0.375, 0.875, 0.1367], ["P", 0.625, 0.125, 0.1367], ["P", 0.875, 0.375, 0.1367], ["P", 0.625, 0.625, 0.1367], ["P", 0.875, 0.875, 0.1367], ["In", 0.9997, 0.0018, 0.0917], ["In", 0.2553, 0.2459, 0.0913], ["In", 0.0019, 0.4967, 0.089], ["In", 0.2571, 0.7437, 0.0903], ["In", 0.4974, 0.0047, 0.0914], ["In", 0.7499, 0.2498, 0.0889], ["In", 0.4949, 0.5051, 0.0903], ["In", 0.758, 0.7424, 0.0915], ["P", 0.1365, 0.3728, 0.0462], ["P", 0.3753, 0.1242, 0.0422], ["P", 0.1264, 0.8709, 0.0483], ["P", 0.3894, 0.6376, 0.0399], ["P", 0.6102, 0.3744, 0.0438], ["P", 0.8883, 0.1323, 0.0445], ["P", 0.6382, 0.8836, 0.0527], ["P", 0.8775, 0.6222, 0.0402], ["In", 0.0409, 0.2292, 0.9959], ["In", 0.2558, 0.9771, 0.9993], ["In", 0.9989, 0.77, 0.9976], ["In", 0.2556, 0.5045, 0.0004], ["In", 0.4628, 0.2828, 0.9951], ["In", 0.7667, 0.9935, 0.002], ["In", 0.5329, 0.7756, 0.997], ["In", 0.7213, 0.5124, 0.9994], ["O", 0.9963, 0.2493, 0.653], ["Sm", 0.5084, 0.3586, 0.5726], ["Ta", 0.8276, 0.9397, 0.8345], ["Ta", 0.1386, 0.0219, 0.5298], ["O", 0.6958, 0.129, 0.9643], ["O", 0.205, 0.4995, 0.6966], ["O", 0.1165, 0.048, 0.8161], ["Sm", 0.4509, 0.814, 0.6618], ["Sm", 0.0227, 0.9961, 0.926], ["O", 0.8919, 0.0261, 0.8745], ["O", 0.7763, 0.3587, 0.6997], ["O", 0.7086, 0.0259, 0.8125], ["O", 0.7488, 0.7049, 0.5785], ["O", 0.9933, 0.494, 0.6512], ["Sm", 0.8156, 0.2973, 0.8291], ["Ta", 0.2616, 0.0284, 0.6897], ["Sm", 0.0673, 0.1906, 0.7619], ["O", 0.6035, 0.823, 0.7806], ["O", 0.0751, 0.8312, 0.8675], ["Sm", 0.534, 0.119, 0.6704], ["O", 0.2578, 0.5789, 0.7869], ["O", 0.2204, 0.9762, 0.4849], ["Ta", 0.0345, 0.0891, 0.6407], ["O", 0.7673, 0.9451, 0.5555], ["O", 0.3783, 0.1085, 0.713], ["O", 0.4628, 0.6632, 0.8274], ["O", 0.9942, 0.0538, 0.5028], ["O", 0.8937, 0.9011, 0.9681], ["Ta", 0.8452, 0.4737, 0.7364], ["Sm", 0.3074, 0.0999, 0.7948], ["O", 0.0657, 0.5502, 0.8883], ["Ta", 0.7583, 0.0331, 0.6071], ["O", 0.3891, 0.8137, 0.4775], ["Sm", 0.8071, 0.1603, 0.721], ["O", 0.7069, 0.2179, 0.8828], ["Ta", 0.0991, 0.3759, 0.6801], ["Sm", 0.562, 0.1423, 0.843], ["O", 0.8892, 0.1918, 0.7823], ["O", 0.284, 0.8945, 0.8189], ["O", 0.3445, 0.3879, 0.9656], ["O", 0.4305, 0.6888, 0.7196], ["O", 0.0793, 0.7369, 0.6815], ["O", 0.5536, 0.9407, 0.7041], ["O", 0.7026, 0.5528, 0.7303], ["Sm", 0.5029, 0.7519, 0.5263], ["O", 0.1892, 0.2811, 0.7121], ["O", 0.1405, 0.3042, 0.8962], ["Sm", 0.775, 0.7677, 0.9299], ["O", 0.8661, 0.3897, 0.4857], ["O", 0.8947, 0.3894, 0.57], ["O", 0.298, 0.8764, 0.7002], ["Ta", 0.7824, 0.2375, 0.934], ["O", 0.2943, 0.7062, 0.6454], ["Sm", 0.2886, 0.3954, 0.7587], ["O", 0.6558, 0.8897, 0.9592], ["Sm", 0.3289, 0.2985, 0.8993], ["O", 0.1403, 0.0921, 0.9696], ["O", 0.6944, 0.8924, 0.6342], ["Ta", 0.9513, 0.6467, 0.6671], ["O", 0.7334, 0.139, 0.6547], ["O", 0.2779, 0.0256, 0.5655], ["Sm", 0.238, 0.6994, 0.723], ["O", 0.0616, 0.1243, 0.5811], ["O", 0.4881, 0.4542, 0.7537], ["O", 0.32, 0.4079, 0.565], ["Sm", 0.5562, 0.6384, 0.7626], ["O", 0.0814, 0.881, 0.5533], ["O", 0.4919, 0.0165, 0.7923], ["O", 0.2058, 0.6033, 0.5709], ["O", 0.5914, 0.6795, 0.6514], ["O", 0.3558, 0.449, 0.8554], ["O", 0.9361, 0.6028, 0.7245], ["Ta", 0.1218, 0.8905, 0.8157], ["O", 0.4562, 0.8506, 0.585], ["O", 0.9249, 0.1705, 0.9459], ["O", 0.9577, 0.6982, 0.9363], ["O", 0.8528, 0.7799, 0.675], ["O", 0.5901, 0.4311, 0.5152], ["O", 0.4004, 0.5966, 0.5165], ["Sm", 0.2971, 0.5229, 0.6287], ["O", 0.332, 0.4037, 0.4818], ["O", 0.4057, 0.9014, 0.9751], ["O", 0.2014, 0.2715, 0.7963], ["O", 0.1965, 0.1375, 0.6473], ["Sm", 0.8215, 0.3141, 0.6275], ["O", 0.9424, 0.9041, 0.7958], ["O", 0.1759, 0.1921, 0.5163], ["O", 0.4668, 0.4647, 0.6278], ["Ta", 0.1154, 0.6997, 0.9166], ["O", 0.7775, 0.966, 0.7358], ["O", 0.1762, 0.6178, 0.9597], ["O", 0.1615, 0.3816, 0.6238], ["Sm", 0.5251, 0.0249, 0.9439], ["O", 0.5046, 0.9949, 0.5206], ["Sm", 0.9017, 0.7975, 0.5445], ["Sm", 0.152, 0.798, 0.6153], ["Sm", 0.698, 0.0069, 0.4976], ["Sm", 0.0283, 0.5185, 0.5786], ["O", 0.987, 0.697, 0.6074], ["Sm", 0.2344, 0.2339, 0.5841], ["Ta", 0.0301, 0.4062, 0.9094], ["O", 0.421, 0.2497, 0.7729], ["O", 0.1698, 0.0409, 0.7364], ["Ta", 0.2576, 0.512, 0.5227], ["O", 0.4213, 0.1887, 0.586], ["O", 0.6438, 0.2966, 0.7989], ["O", 0.5911, 0.0607, 0.5985], ["O", 0.6192, 0.1397, 0.7385], ["O", 0.8172, 0.1679, 0.5808], ["O", 0.1141, 0.9498, 0.6559], ["O", 0.7516, 0.3734, 0.959], ["Sm", 0.9304, 0.2331, 0.5292], ["O", 0.1174, 0.8106, 0.7644], ["O", 0.988, 0.3755, 0.7256], ["Ta", 0.7296, 0.7369, 0.6347], ["O", 0.659, 0.6703, 0.4973], ["O", 0.9696, 0.075, 0.6996], ["O", 0.5367, 0.9784, 0.8794], ["O", 0.3785, 0.1643, 0.8543], ["O", 0.1303, 0.8408, 0.9474], ["O", 0.9272, 0.6103, 0.5239], ["O", 0.2529, 0.682, 0.8787], ["O", 0.7586, 0.1769, 0.4987], ["Ta", 0.4395, 0.0142, 0.5806], ["Sm", 0.4711, 0.8632, 0.8331], ["O", 0.3941, 0.002, 0.6392], ["O", 0.7684, 0.816, 0.8623], ["Ta", 0.5503, 0.3049, 0.7513], ["O", 0.5465, 0.3071, 0.6915], ["O", 0.8441, 0.8703, 0.4786], ["O", 0.4691, 0.2067, 0.9374], ["O", 0.8916, 0.3465, 0.8905], ["O", 0.8413, 0.4536, 0.7918], ["Ta", 0.3247, 0.593, 0.8391], ["Sm", 0.9689, 0.8921, 0.7213], ["Ta", 0.6236, 0.9681, 0.7545], ["O", 0.7967, 0.5856, 0.6501], ["Sm", 0.7532, 0.5102, 0.5373], ["O", 0.6766, 0.4148, 0.6013], ["O", 0.1705, 0.6083, 0.4824], ["O", 0.0211, 0.3963, 0.9654], ["Sm", 0.6194, 0.4838, 0.6663], ["O", 0.91, 0.9892, 0.6232], ["O", 0.6538, 0.6525, 0.968], ["O", 0.1111, 0.4278, 0.5222]]}, "definitions": "The barrier for holes is the channel's valence edge less the insulator's, and that for electrons is the insulator's conduction edge less the channel's. By our own rule, the glass's valence edge passes over one filled level for every 20 anions, which in oxides usually puts it 0.2 to 0.7 eV under the highest, and with nitrogen can put it further. Its conduction edge passes over up to as many empty levels that are spread over fewer than ten atoms.", "run_times": ["r²SCAN and HSE06 on the channel's crystal in our DFT code (8 atoms): 28 s on 16 vCPUs (AMD EPYC).", "melt, quench and vibrations of the glass with PET-MAD, 6 runs (93 atoms): 1,386 to 1,501 s each on 4 vCPUs (AMD EPYC).", "r²SCAN relaxation of the glass in our DFT code, 6 runs (93 atoms): 155 to 933 s each on 16 vCPUs (AMD EPYC, Intel Xeon).", "levels of the glass in our DFT code, once with HSE06 and twice with dielectric-dependent PBE0, 6 runs (93 atoms): 198 to 243 s each on 16 vCPUs (AMD EPYC).", "melt and quench of the insulator on the channel with PET-MAD, 10 runs (233 atoms): 555 to 1,414 s each on 16 vCPUs (AMD EPYC, Intel Xeon).", "r²SCAN relaxation of the stack in our DFT code, 10 runs (233 atoms): 257 to 367 s each on 16 vCPUs (AMD EPYC)."]}